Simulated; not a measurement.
{"formula": "CmO(OH)", "space_group": "P2_1/m", "property": "relaxed structure and formation energy", "method": {"name": "r²SCAN", "program": "dft", "known_error": "On compounds of Pa to Cm in our tests, with or without rVV10, it missed over 50 measured formation enthalpies by 0.07 to 0.08 eV per atom and 147 volumes by 2.2% on average."}, "notes": ["DFT took every step of the relaxation. No distortion of lower symmetry was looked for, except any that an order of spins or orbitals brings, so the crystal may be unstable against one.", "The values with spin–orbit coupling rest on a further run, with no atom moved and the spins started along c. All the others leave it out. With Pa to Cm we haven't tested the coupling's effect on the formation energy against measurement, and it can differ much between functionals and between programs.", "The hull is built from a list of measured and predicted phases of these elements, in the same method. Most of those were relaxed by a learned potential and then loosely by DFT, which in a few left the potential's cell as it was.", "In our tests the cohesive energies of Th to Cm missed by up to 1 eV per atom.", "The density takes Cm's mass number as 247.", "The formation energy leaves out zero-point energy, which matters with so much hydrogen.", "A label such as O1 counts that element's sites, in the structure's order.", "Nearly all the compounds of Cm from which the hull is built are copies of like elements' compounds, so a missing competing phase is likelier than usual.", "Curium has no stable isotope, so this crystal is radioactive.", "The gap in r²SCAN is typically 20 to 30% too narrow, by our tests.", "With spin–orbit coupling a gap in r²SCAN is usually too narrow, so it needn't be nearer the real one than the gap without.", "r²SCAN can choose the wrong magnetic order, or give one to a crystal that really has none."], "caution": "Some of these results are doubtful; see the notes after them.", "values": {"formation_energy_eV_per_atom": -2.65, "energy_above_hull_meV_per_atom": 0, "cohesive_energy_eV_per_atom": 5.6, "band_gap_eV": 3.07, "gap_is_direct": false, "least_direct_gap_eV": 3.13, "density_g_per_cm3": 9.46, "volume_Å3_per_atom": 12.29, "magnetic_order": "antiferromagnetic", "kind_of_order_is_decided_in_this_method": true, "net_moment_μB_per_formula_unit": 0.0, "formation_energy_with_spin_orbit_eV_per_atom": -2.632, "band_gap_with_spin_orbit_eV": 2.6, "dimensions_of_bonding": 3, "is_polar": false, "nearest_neighbours_Å": {"O–H": 0.96, "Cm–O": 2.34}, "neighbours": {"Cm": "7 O at 2.34 to 2.56 Å", "O1": "4 Cm (1 at 2.34, 2 at 2.35 and 1 at 2.39 Å)", "O2": "1 H at 0.96 Å and 3 Cm (1 at 2.45 and 2 at 2.56 Å)", "H": "1 O at 0.96 Å, facing 2 O at 2.49 Å (O–H···O 123°)"}, "shortest_distances_of_other_pairs_Å": {"Cm–Cm": 3.67}, "lowest_mixture_of_other_formulas": [{"formula": "Cm(OH)3", "space_group": "P6_3/m", "share_of_atoms": 0.583, "formation_energy_eV_per_atom": -1.995, "structure_is_by_analogy": true}, {"formula": "Cm2O3", "space_group": "Ia-3", "share_of_atoms": 0.417, "formation_energy_eV_per_atom": -3.499, "structure_is_by_analogy": true}], "energy_above_that_mixture_meV_per_atom": -28}, "structure": {"cell": {"a": 4.39, "b": 3.795, "c": 6.23, "beta": 108.64}, "sites": [["Cm", "2e", 0.1642, 0.25, 0.3082], ["O", "2e", 0.7378, 0.25, 0.4576], ["O", "2e", 0.7427, 0.25, 0.9389], ["H", "2e", 0.5193, 0.25, 0.9289]], "relaxed_in": "r²SCAN", "before_relaxation": {"source": "a guess, made by putting other elements into another crystal's structure, with its cell estimated from like compounds, by learned potentials and a fit to DFT's volumes", "space_group": "P2_1/m", "cell": {"a": 4.446, "b": 3.799, "c": 6.244, "beta": 108.85}, "sites": [["Cm", "2e", 0.1661, 0.25, 0.3098], ["O", "2e", 0.7373, 0.25, 0.4564], ["O", "2e", 0.747, 0.25, 0.9393], ["H", "2e", 0.5245, 0.25, 0.9267]]}}, "notes_on_the_results": {"notes": ["Through its 7 O, Cm shares edges with 8 Cm, and corners with 2 Cm.", "The formation energy is relative to antiferromagnetic distorted double hcp Cm, O₂ molecules and H₂ molecules.", "Another structure of this formula, one built by analogy with a form of NdO₂H, in space group P2_1, is level with the crystal, and has nearly the same volume.", "The relaxed crystal is itself among the listed phases, one built by analogy with a form of SmO₂H.", "The band gap is indirect, from a point near k = (0.38, 0.27, 0.16) to Γ. The least direct gap lies at Γ. Here k is in the reciprocal axes of the conventional cell."]}, "run_times": {"relaxation_and_ground_state": ["r²SCAN single point, 20 runs (spin-polarised): from 9 s (8 atoms, 72 k-points, light settings) to 87 s (8 atoms, 350 k-points) on 4 vCPUs (Intel Xeon), summing to 7.0 min.", "r²SCAN relaxation (8 atoms, 90 k-points, spin-polarised, 7 steps): 15 s on 16 vCPUs (AMD EPYC).", "r²SCAN single point with band energies, 2 runs (8 atoms, 350 k-points, spin-polarised): 15 s (bands at 199 k-points) and 38 s (bands at 50 k-points) on 16 vCPUs.", "r²SCAN single point with band energies (8 atoms, 72 k-points, bands at 14 k-points, spin-polarised): 39 s on 4 vCPUs (Intel Xeon).", "r²SCAN+SOC single point with band energies (8 atoms, 72 k-points, bands at 14 k-points): 2.6 min on 4 vCPUs (Intel Xeon).", "r²SCAN+SOC single point with band energies (8 atoms, 72 k-points, with a search for the band edges over many further k-points): 2.5 min on 16 vCPUs (Intel Xeon).", "Together these used 1.7 vCPU-hours."]}}